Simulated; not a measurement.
{"material": "amorphous Si₆₂B₃₈ oxynitride with 30% N", "family": "silicate glasses and oxynitrides", "design": {"base": "Si", "second": "B", "second_percent": 38, "third": null, "third_percent": 0, "fourth": null, "fourth_percent": 0, "nitrogen": 30}, "nominal_atomic_percent": {"B": 14.76, "N": 18.34, "O": 42.8, "Si": 24.09}, "method": "One cell of this glass, which learned potentials quenched from the melt and DFT then relaxed. One cell's values scatter about the glass's. Springs kept the hot anions from pairing. So fast a quench leaves more disorder than a real glass has, and the composition may really crystallise or unmix. VASP then calculated the cells in r²SCAN+rVV10 at one k-point, without spin. A learned potential proposes how the ions follow a strain or a field, and directions in which it slides are pinned. That can leave one cell's modulus a fifth too high. The moduli are Voigt's averages, an upper bound. Neighbours are counted within 1.32 times the cation's usual distance to its three nearest anions, and their means are over the cations. The mean bond length averages each kind of bond's median. The formation energy is from the elements' crystals and molecules, with no correction. The electrons' responses are plain r²SCAN's. The spectrum is of independent electrons on a finer mesh, with the empty bands raised by HSE06's shift. Tauc's line is fitted where α is 30,000 to 200,000 per cm, and no gap is given where it ends well below the cells' lowest transitions. The index is at 633 nm, from ε∞ in a finite field, with that spectrum's dispersion.", "check_against_measurements": {"summary": "Against measurements on dense films and bulk glasses of oxides and oxynitrides, this method's mean error, and its root-mean-square error in a change, were: density 1% low and 5% (45 cases); Young's modulus 18% low and 21% (29 cases); index 1% high and 3% (34 cases); dielectric constant κ 3% low and 37% (76 cases); Tauc gap 13% low and 23% (31 cases, and 1 with no value). Over amorphous materials of all sorts, they were 1% high and 2% for 50 bond lengths, and 1% high and 13% for 53 coordination numbers. No formation energy or thermal conductivity was compared.", "properties": {"density": {"bar": "met", "least_change_taken_as_resolved": "12%"}, "Young's modulus": {"bar": "missed, with an error in a change of 21% (23% among films), against a bar of 11% and 64% for predicting no change", "least_change_taken_as_resolved": "26%"}, "refractive index": {"bar": "missed, with an error in a change of 4.1% among films, against a bar of 3.5% and 19% for predicting no change", "least_change_taken_as_resolved": "7%"}, "dielectric constant κ": {"bar": "missed, with an error in a change of 37% (45% among films), against a bar of 15% and 90% for predicting no change", "least_change_taken_as_resolved": "57%"}, "Tauc gap": {"bar": "missed, with an error in a change of 23%, against a bar of 9% and 39% for predicting no change", "least_change_taken_as_resolved": "26%"}, "mean bond length": {"bar": "missed, with an error in a change of 2.7% among films, against a bar of 2% and 22% for predicting no change", "least_change_taken_as_resolved": "4%"}, "mean coordination number": {"bar": "missed, with an error in a change of 13% (15% among films), against a bar of 10% and 69% for predicting no change", "least_change_taken_as_resolved": "17%"}}}, "caution": "Some of these results are doubtful; see the notes after them.", "atoms_in_the_cell": {"B": 15, "N": 19, "O": 44, "Si": 25}, "density_g_per_cm3": 2.305, "youngs_modulus_gpa": 80.571, "mean_coordination": 3.55, "mean_bond_length_angstrom": 1.585, "formation_energy_ev_per_atom": -2.185, "static_dielectric_constant": 4.429, "refractive_index": 1.608, "tauc_gap_ev": 5.755, "bulk_modulus_gpa": 46.786, "shear_modulus_gpa": 33.212, "electronic_dielectric_constant": 2.543, "hse06_gap_between_levels_at_gamma_ev": 5.687, "failures": [], "structure_from_the_learned_potential": {"cubic_cell_side_angstrom": 10.962, "positions_angstrom": {"B": [[1.862, 9.427, 6.0], [5.213, 2.525, 5.776], [2.774, 6.581, 3.547], [10.806, 8.577, 4.991], [6.292, 8.495, 0.737], [7.059, 10.489, 3.576], [8.882, 0.61, 7.791], [9.221, 5.457, 8.569], [6.237, 1.879, 3.496], [0.738, 4.914, 8.159], [8.356, 1.593, 9.892], [5.208, 3.905, 2.665], [9.828, 7.689, 1.249], [8.157, 6.987, 10.404], [8.517, 4.495, 6.596]], "N": [[7.008, 0.764, 2.956], [7.928, 1.332, 8.47], [1.901, 3.739, 4.795], [2.788, 1.832, 1.184], [7.175, 9.344, 4.115], [5.263, 5.523, 10.175], [1.728, 10.476, 6.997], [0.939, 8.326, 5.944], [0.944, 3.087, 10.595], [4.938, 8.049, 0.875], [6.92, 7.647, 10.691], [7.773, 0.887, 0.049], [8.994, 5.668, 7.095], [8.072, 3.298, 6.372], [9.852, 10.952, 7.214], [9.559, 7.991, 5.288], [4.359, 8.048, 9.104], [8.107, 5.867, 9.453], [10.442, 4.782, 8.942]], "O": [[4.032, 3.638, 3.29], [0.775, 1.563, 8.376], [8.871, 2.463, 1.888], [3.245, 10.156, 9.512], [9.353, 2.492, 10.052], [1.549, 6.025, 3.3], [3.351, 10.169, 2.025], [6.682, 3.681, 8.706], [6.727, 9.754, 1.037], [4.973, 0.592, 0.171], [3.144, 7.695, 2.871], [3.599, 5.954, 4.471], [2.225, 1.144, 3.676], [9.327, 7.306, 0.047], [10.269, 5.013, 4.046], [1.737, 3.981, 8.23], [4.582, 10.44, 7.296], [0.559, 1.573, 5.736], [6.11, 10.178, 9.386], [10.059, 7.827, 7.963], [4.576, 3.758, 5.763], [1.566, 8.135, 8.743], [9.653, 7.006, 2.414], [7.485, 7.899, 6.514], [5.572, 1.767, 4.664], [7.8, 6.564, 4.247], [0.881, 10.944, 1.849], [4.892, 3.09, 0.053], [8.117, 4.854, 2.56], [6.239, 3.018, 2.737], [9.821, 4.515, 0.633], [0.039, 9.415, 3.892], [3.22, 1.488, 5.953], [2.887, 4.58, 0.682], [5.731, 2.06, 6.952], [7.305, 3.99, 0.236], [3.184, 2.0, 9.453], [10.58, 8.812, 1.282], [0.929, 3.662, 2.315], [2.436, 8.289, 0.302], [0.959, 6.009, 7.378], [3.044, 9.655, 5.309], [9.324, 10.842, 2.263], [5.248, 4.979, 1.83]], "Si": [[3.948, 1.795, 10.892], [8.474, 3.925, 1.332], [9.008, 7.372, 6.809], [3.527, 4.337, 4.668], [6.395, 10.859, 10.834], [0.431, 0.622, 7.09], [2.765, 8.591, 9.702], [9.013, 5.886, 3.383], [5.28, 7.221, 10.293], [1.87, 3.313, 1.048], [4.674, 9.746, 8.761], [3.298, 10.883, 6.421], [7.868, 8.081, 4.887], [3.46, 8.595, 1.569], [0.668, 7.606, 7.51], [1.926, 2.01, 5.003], [1.714, 2.607, 9.134], [6.825, 4.774, 9.854], [10.687, 9.975, 2.393], [2.361, 0.508, 2.197], [4.498, 4.606, 0.432], [7.113, 2.608, 7.576], [0.851, 4.599, 3.66], [8.283, 0.986, 1.741], [10.382, 3.727, 10.311]]}}, "structure_relaxed_by_dft": {"cubic_cell_side_angstrom": 10.974, "positions_angstrom": {"B": [[1.855, 9.435, 6.0], [5.223, 2.532, 5.785], [2.775, 6.595, 3.549], [10.806, 8.588, 4.996], [6.306, 8.503, 0.743], [7.055, 10.483, 3.573], [8.898, 0.611, 7.795], [9.235, 5.473, 8.589], [6.248, 1.871, 3.506], [0.733, 4.918, 8.165], [8.368, 1.604, 9.903], [5.221, 3.909, 2.666], [9.854, 7.692, 1.257], [8.172, 7.001, 10.42], [8.54, 4.494, 6.59]], "N": [[7.017, 0.758, 2.963], [7.946, 1.336, 8.48], [1.906, 3.747, 4.801], [2.793, 1.833, 1.187], [7.126, 9.31, 4.078], [5.268, 5.527, 10.184], [1.726, 10.49, 6.992], [0.926, 8.341, 5.949], [0.947, 3.087, 10.606], [4.948, 8.06, 0.885], [6.93, 7.647, 10.71], [7.777, 0.892, 0.042], [8.994, 5.672, 7.109], [8.114, 3.287, 6.396], [9.863, 10.954, 7.217], [9.553, 8.014, 5.295], [4.359, 8.065, 9.128], [8.12, 5.887, 9.463], [10.457, 4.8, 8.955]], "O": [[4.036, 3.655, 3.289], [0.78, 1.553, 8.396], [8.878, 2.45, 1.886], [3.238, 10.179, 9.509], [9.363, 2.505, 10.057], [1.551, 6.029, 3.299], [3.348, 10.184, 2.031], [6.712, 3.683, 8.724], [6.737, 9.768, 1.031], [4.982, 0.588, 0.166], [3.136, 7.709, 2.869], [3.596, 5.97, 4.481], [2.237, 1.153, 3.687], [9.341, 7.334, 0.054], [10.28, 5.023, 4.043], [1.731, 3.976, 8.232], [4.58, 10.445, 7.301], [0.569, 1.577, 5.754], [6.111, 10.184, 9.392], [10.058, 7.828, 7.965], [4.584, 3.766, 5.759], [1.564, 8.151, 8.749], [9.625, 7.019, 2.42], [7.481, 7.913, 6.521], [5.582, 1.763, 4.676], [7.8, 6.564, 4.254], [0.875, 0.002, 1.865], [4.905, 3.087, 0.071], [8.129, 4.836, 2.575], [6.247, 3.013, 2.744], [9.832, 4.524, 0.639], [0.03, 9.444, 3.905], [3.231, 1.492, 5.963], [2.898, 4.581, 0.686], [5.744, 2.08, 6.966], [7.318, 4.005, 0.235], [3.193, 2.011, 9.471], [10.644, 8.794, 1.312], [0.935, 3.667, 2.319], [2.448, 8.299, 0.297], [0.96, 6.02, 7.385], [3.051, 9.663, 5.308], [9.323, 10.822, 2.239], [5.266, 4.986, 1.829]], "Si": [[3.957, 1.795, 10.91], [8.485, 3.92, 1.334], [9.005, 7.37, 6.808], [3.53, 4.351, 4.672], [6.406, 10.869, 10.836], [0.428, 0.623, 7.105], [2.764, 8.608, 9.709], [9.012, 5.887, 3.386], [5.289, 7.227, 10.309], [1.872, 3.318, 1.046], [4.675, 9.754, 8.766], [3.297, 10.894, 6.421], [7.859, 8.089, 4.887], [3.468, 8.608, 1.572], [0.664, 7.617, 7.515], [1.933, 2.018, 5.016], [1.718, 2.608, 9.145], [6.839, 4.792, 9.861], [10.705, 9.984, 2.398], [2.364, 0.518, 2.205], [4.512, 4.61, 0.431], [7.135, 2.615, 7.586], [0.854, 4.603, 3.665], [8.284, 0.971, 1.742], [10.395, 3.737, 10.323]]}}, "notes_on_the_results": {"known_limit": "Over the 6 cells of amorphous Si₆₂B₃₈ oxynitride with 30% N, 9 of the 90 B atoms have only two neighbours. The learned potential's fast quench often leaves such atoms, so boron's coordination here, and the properties that depend on it, needn't be a real glass's."}, "run_times": ["melt and quench on the learned potential PET-MAD-S 1.6 (with VASP's single points, to correct its pressure), 6 runs (98 to 103 atoms): 2,627 to 7,219 s each on 4 vCPUs (AMD EPYC, Intel Xeon).", "r²SCAN+rVV10 relaxation in VASP, 6 runs (98 to 103 atoms): 239 to 519 s each on 16 vCPUs (AMD EPYC).", "r²SCAN response to a field in VASP, 4 runs (100 to 103 atoms): 1,150 to 1,572 s each on 16 vCPUs (AMD EPYC).", "r²SCAN+rVV10 force constants in VASP, 4 runs (100 to 103 atoms): 308 to 767 s each on 16 vCPUs (AMD EPYC, Intel Xeon).", "r²SCAN+rVV10 elastic constants in VASP, 6 runs (98 to 103 atoms): 692 to 1,085 s each on 16 vCPUs (AMD EPYC).", "HSE06 levels in VASP, 4 runs (100 to 103 atoms): 120 to 212 s each on 16 vCPUs (AMD EPYC, Intel Xeon).", "r²SCAN optical spectrum in VASP, 4 runs (100 to 103 atoms): 410 to 728 s each on 16 vCPUs (AMD EPYC, Intel Xeon).", "r²SCAN response to a field in VASP (again, by damped steps, as the Born charges had missed their sum rule), 3 runs (100 to 103 atoms): 929 to 2,045 s each on 16 vCPUs (AMD EPYC, Intel Xeon)."]}